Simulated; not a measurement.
{"formula": "CaCu3Mn4O12", "space_group": "Im-3", "property": "relaxed structure and formation energy", "method": {"name": "r²SCAN+U (U = 1.7 eV on Mn)", "program": "dft", "known_error": "On oxides and halides with a U in our tests, it missed measured formation enthalpies by 0.03 eV per atom and volumes by 1% on average. Its competing phases and elements may have used any of our builds. Put on one zero, their energies agreed within 0.13 meV per atom in nine of ten, but about one magnetic run in fifty ended in another state."}, "notes": ["A learned potential took the relaxation's first steps, and DFT finished it. No distortion of lower symmetry was looked for, except any that an order of spins or orbitals brings, so the crystal may be unstable against one.", "The hull is built from a list of measured and predicted phases of these elements, in the same method. Most of those were relaxed by a learned potential and then loosely by DFT, which in a few left the potential's cell as it was.", "The energies of the metals with a U, and of O₂, F₂ and Cl₂, each have a shift that is fitted to measured formation enthalpies.", "The formation energy is relative to fcc Ca, fcc Cu, Mn's fitted energy and O₂'s fitted energy.", "Our list of phases has no other structure of this formula, so none was compared.", "r²SCAN binds monovalent Cu in oxides too weakly against divalent Cu and the metal, by about 0.1 eV for each Cu atom in our test against measurement. So it makes Cu₂O unstable against CuO and Cu, though the real one is stable.", "r²SCAN+U can choose the wrong magnetic order, or give one to a crystal that really has none."], "caution": "Some of these results are doubtful; see the notes after them.", "structure": {"cell": {"a": 7.2}, "sites": [["Ca", "2a", 0, 0, 0], ["Cu", "6b", 0, 0.5, 0.5], ["Mn", "8c", 0.25, 0.25, 0.25], ["O", "24g", 0, 0.1813, 0.302]], "relaxed_in": "r²SCAN+U (U = 1.7 eV on Mn)", "before_relaxation": {"source": "a measured one from the Crystallography Open Database", "space_group": "Im-3", "cell": {"a": 7.241}, "sites": [["Ca", "2a", 0, 0, 0], ["Cu", "6b", 0, 0.5, 0.5], ["Mn", "8c", 0.25, 0.25, 0.25], ["O", "24g", 0, 0.1822, 0.3033]]}}, "values": {"formation_energy_eV_per_atom": -1.731, "energy_above_hull_meV_per_atom": 1, "band_gap_eV": 0.08, "gap_is_direct": false, "least_direct_gap_eV": 0.64, "density_g_per_cm3": 5.72, "volume_Å3_per_atom": 9.33, "magnetic_order": "ferrimagnetic", "kind_of_order_is_decided_in_this_method": true, "net_moment_μB_per_formula_unit": 9.0, "dimensions_of_bonding": 3, "is_polar": false, "nearest_neighbours_Å": {"Mn–O": 1.9, "Cu–O": 1.93, "Ca–O": 2.54}, "neighbours": {"Ca": "12 O at 2.54 Å [CaO₁₂ icosahedron]", "Cu": "8 O (4 at 1.93 and 4 at 2.70 Å) [CuO₄ square, angles 85 to 95°; 4 more O at 3.16 Å]", "Mn": "6 O at 1.90 Å [MnO₆ octahedron]", "O": "2 Mn at 1.90 Å, 2 Cu at 1.93 and 2.70 Å and 1 Ca at 2.54 Å"}, "shortest_distances_of_other_pairs_Å": {"Ca–Mn": 3.12, "Cu–Mn": 3.12, "Ca–Cu": 3.6, "Cu–Cu": 3.6, "Mn–Mn": 3.6}, "lowest_mixture_of_other_formulas": [{"formula": "MnO2", "space_group": "P4_2/mnm", "share_of_atoms": 0.375, "formation_energy_eV_per_atom": -1.836, "structure_is_from": "the Materials Project"}, {"formula": "Ca2Mn3O8", "space_group": "C2/m", "share_of_atoms": 0.325, "formation_energy_eV_per_atom": -2.432, "structure_is_from": "the Materials Project"}, {"formula": "CuO", "space_group": "C2/c", "share_of_atoms": 0.3, "formation_energy_eV_per_atom": -0.845, "structure_is_from": "the Materials Project"}], "energy_above_that_mixture_meV_per_atom": 1}, "measured": ["Measured at an unlisted temperature: a = 7.241 Å (Chenavas et al., Journal of Solid State Chemistry 14, 25, 1975; COD 1527229). The relaxed volume is 1.7% smaller. In the measured cell, the relaxed fractional coordinates put every atom within 0.02 Å of its measured place.", "The measured magnetic order is ferrimagnetic, from the total magnetisation, on a nearly stoichiometric sample (quoted by Weht and Pickett, arXiv:cond-mat/0011316, 2000).", "The measured Curie temperature is 355 K, by magnetisation, on a polycrystal (quoted by Weht and Pickett, arXiv:cond-mat/0011316, 2000).", "A real order can be non-collinear, or repeat over a longer distance than any of the few arrangements that are calculated.", "Measured: volume 9.49 Å³/atom (diffraction)."], "notes_on_the_results": {"notes": ["Through its 12 O, Ca shares faces with 8 Mn, edges with 6 Cu, and corners with 12 Cu. Through its 8 O, Cu shares edges with 2 Ca, 4 Cu and 8 Mn, and corners with 4 Ca. Through its 6 O, Mn shares faces with 2 Ca, edges with 6 Cu, and corners with 6 Mn (Mn–O–Mn 142°).", "The relaxed crystal is itself among the listed phases, one from the Materials Project, and the Materials Project or the COD lists a sample in its space group.", "Occupations of the d shells' natural orbitals, out of 1 for each spin, with U = 1.7 eV on Mn: Mn, majority 0.99 × 3, 0.48 × 2 and minority 0.31 × 2, 0.16, 0.14 × 2.", "The electrons with a U may settle in several states, and this is the lowest that a search found in this cell.", "The band gap runs from the top of the valence bands at H in the minority spin to the bottom of the conduction bands at Γ in the other. The least direct gap within one spin lies at Γ.", "The crystal has moments on Cu, which has no U, and in our tests on such compounds so narrow a gap in r²SCAN+U was typically a seventh of HSE06's."]}, "run_times": {"relaxation_and_ground_state": ["r²SCAN+U single point, 13 runs (20 atoms): from 7 s (3×3×3 k-mesh, spin-polarised, light settings) to 49 s (4×4×4 k-mesh, spin-polarised) on 4 vCPUs (AMD EPYC), summing to 4.6 min.", "r²SCAN+U single point, 14 runs (spin-polarised): from 12 s (20 atoms, 6×6×6 k-mesh, light settings) to 51 s (40 atoms, 108 k-points, light settings) on 16 vCPUs (AMD EPYC), summing to 5.8 min.", "r²SCAN+U search for the lowest filling of the orbitals, 2 runs (20 atoms, 3×3×3 k-mesh, spin-polarised, light settings): 10 to 21 s each on 4 vCPUs (AMD EPYC).", "r²SCAN+U relaxation, 3 runs (spin-polarised): from 15 s (20 atoms, 6×6×6 k-mesh, 6 steps) to 50 s (40 atoms, 54 k-points, 8 steps) on 16 vCPUs (AMD EPYC), summing to 84 s.", "r²SCAN+U single point, 2 runs (20 atoms, 3×3×3 k-mesh, spin-polarised, light settings): 15 to 16 s each on 4 vCPUs (AMD EPYC).", "r²SCAN+U single point with band energies, 3 runs (20 atoms, 8×8×8 k-mesh, spin-polarised): from 11 s (bands at 14 k-points) to 17 s (bands at 91 k-points) on 16 vCPUs (AMD EPYC), summing to 41 s.", "Together these used 2.5 vCPU-hours."]}}